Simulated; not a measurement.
{"formula": "ErCrO4", "space_group": "I4_1/a", "property": "magnetic ordering temperature, exchange couplings and magnons", "method": {"name": "r²SCAN+U (U = 1 eV on Cr) fit to collinear orders' energies, with a classical Monte Carlo", "program": "Our DFT code and UppASD 6.0.2", "known_error": "On oxides and fluorides with a U it was mostly too low, and came within a quarter of the measured ordering temperature for 7 of 9 in our first test but only 1 of 11 in a second, where it gave 0.1 to 2 times the measured one, and it was far too high for a ferromagnetic iodide."}, "notes": ["These values belong to the calculated collinear order, which may well not be the real one, and another order would have others.", "The couplings are from the energies of collinear orders, with the relaxed crystal held. 12 runs were made, in cells of up to 24 atoms. The k-meshes have 64 to 128 points.", "The magnons are from linear spin-wave theory without anisotropy.", "The Curie–Weiss temperature is much rougher than an ordering temperature, and can have the wrong sign where couplings compete.", "A coupling's neighbours are the number of such pairs that an atom of its first site has, on average.", "With the same couplings, quantum spins S would have mean-field and Curie–Weiss temperatures (S + 1)/S times as large as these classical ones.", "With a U the couplings and magnons may still be too strong. Classical spins order too low, which can hide that in the temperature.", "The remaining notes are on the crystal's structure and ground state.", "A real form can lie above another if it is made at high pressure or temperature. DFT can also misrank two forms, as r²SCAN puts rutile above anatase, and hcp Co above bcc.", "Er is calculated as trivalent, with its 4f electrons held in the core, so their moment and levels are left out. Its PAW file is pslibrary's, regenerated with an added f projector that was set by agreement with VASP.", "r²SCAN+U can choose the wrong magnetic order, or give one to a crystal that really has none."], "caution": "The crystal's structure or ground state is in some doubt; see the notes after the results.", "structure": {"origin_choice": 2, "cell": {"a": 4.963, "c": 11.11}, "sites": [["Er", "4a", 0, 0.25, 0.125], ["Cr", "4b", 0, 0.25, 0.625], ["O", "16f", 0.1458, 0.0085, 0.297]], "relaxed_in": "r²SCAN+U (U = 1 eV on Cr)", "starting_structure": "a calculated one from the Materials Project"}, "values": {"neel_temperature_without_4f_moments_K": 7.5, "mean_field_temperature_without_4f_moments_K": 10, "curie_weiss_temperature_without_4f_moments_K": 4.8, "model_keeps_the_order": true, "magnon_bandwidth_meV": 11, "fastest_magnon_speed_km_per_s": 1.2, "slowest_magnon_speed_km_per_s": 0.96, "mean_spins_with_what_they_induce_μB": {"Cr": 1.0}, "chief_couplings": [{"pair": "Cr–Cr", "distance_Å": 3.72, "neighbours": 4, "spins": "opposed", "J_meV": -0.2}, {"pair": "Cr–Cr", "distance_Å": 4.96, "neighbours": 4, "spins": "parallel", "J_meV": 0.51}, {"pair": "Cr–Cr", "distance_Å": 6.21, "neighbours": 4, "spins": "opposed", "J_meV": 0.02}, {"pair": "Cr–Cr", "distance_Å": 6.57, "neighbours": 8, "spins": "parallel", "J_meV": 0.07}, {"pair": "Cr–Cr", "distance_Å": 7.02, "neighbours": 4, "spins": "parallel", "J_meV": -0.15}]}, "measured": ["The measured magnetic order is antiferromagnetic, from the heat capacity, on a powder, at low temperature (Palacios et al., Journal of Solid State Chemistry, 2022). The calculation holds the 4f electrons of Er in the core, and so leaves out their moments. Where those moments order, they can change the other spins' order too, so the calculated order may be one that the real crystal has only when it is warmer.", "The measured Néel temperature of its Cr atoms is 24.2 K, from the heat capacity, on a powder (Palacios et al., Journal of Solid State Chemistry, 2022).", "A real order can be non-collinear, or repeat over a longer distance than any of the few arrangements that are calculated."], "ground_state": {"method": "r²SCAN+U", "program": "our DFT code", "energy_above_hull_meV_per_atom": 10, "magnetic_order_without_4f_moments": "antiferromagnetic", "kind_of_order_is_decided_in_this_method": false}, "notes_on_the_results": {"notes": ["They are fitted to E = −Σ J e·e over pairs of unit vectors, so a positive J favours parallel spins. There are 5 couplings, out to 7.0 Å, which take in those of longer bonds. The fit has no separate term for one bond within that reach, at 6.21 Å, so its coupling is either missing or taken in by others. The fit misses the energies by 0.02 meV per spin, where those energies span 2.6 meV per spin. The 4f spins of Er are left out, since those electrons are held in the core. So these results are for the other spins alone. In the real crystal the 4f spins couple to those, which can change the order, its temperature and its magnons, most where the other spins' own couplings are weak.", "All of one atom's couplings add up to: Cr +2.65 meV. In such a sum each counts as positive where it favours this order. In the model, parallel spins lie 0.70 meV per spin above this order, with the structure held.", "In the model this order is stable against every small turn, so no spiral, canting or other order lies lower.", "The remaining notes are on the crystal's structure and ground state.", "The crystal lies 10 meV per atom above another structure of this formula, one from the Materials Project in space group I4_1/amd.", "The magnetic order is undecided, since the lowest states are too close to rank with confidence.", "The gap depends on the order: in r²SCAN+U and on the same k-points, another state, with a net moment of 1.0 μB per formula unit, has a gap that is 0.31 eV narrower.", "In our tests on oxides of tetravalent or pentavalent Cr, so narrow a gap in r²SCAN with a U was typically a quarter of HSE06's. So it may be several times too narrow, though the only one that we could set against measurement was too wide."]}, "run_times": {"this_property": ["Our DFT code, r²SCAN+U single point, 4 runs (spin-polarised): from 8 s (12 atoms, 128 k-points) to 25 s (24 atoms, 64 k-points) on 4 vCPUs (AMD EPYC), summing to 60 s.", "Our DFT code, r²SCAN+U single point, 8 runs (24 atoms, spin-polarised): from 15 s (64 k-points) to 23 s (80 k-points) on 16 vCPUs (AMD EPYC), summing to 2.6 min.", "UppASD, classical Heisenberg Monte Carlo temperature scan with the model's ground state and spin waves (2 spins and 24 couplings per cell, supercells of some thousands of spins): 21 s on 16 vCPUs (AMD EPYC).", "Together these used 52 vCPU-minutes."]}}